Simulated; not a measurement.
{"formula": "CsCuMnCl5", "space_group": "C2/c", "property": "electric field gradients and quadrupole couplings", "method": {"name": "r²SCAN+U+rVV10 (U = 1.7 eV on Mn)", "program": "dft", "known_error": "In our tests on 74 crystals, none a known magnet or with a U, 83 quadrupole couplings lay typically 10% from the measured ones, but small ones can be far off, and in four salts with nearly degenerate d orbitals Fe's Mössbauer splittings were mostly 1.6 to 3 times too large."}, "notes": ["The gradients are for atoms at rest. Vzz is the tensor's principal value of largest size. A coupling is the size of eQVzz/h, for the isotope's tabulated quadrupole moment Q (Stone, IAEA, INDC(NDS)-0833, 2021). A site's number counts its element's sites in the structure's order.", "The gradients are those of the magnetic state, whose order, uneven filling of the orbitals or slight distortion can give a site a gradient or an asymmetry that the structure's symmetry forbids. Where it makes a site's atoms differ, the largest is given. An NQR line leaves out the hyperfine field of that order, which would split it.", "The remaining notes are on the crystal's structure and ground state.", "r²SCAN binds monovalent Cu in halides too weakly against divalent Cu and the metal, by 0.3 to 0.5 eV for each Cu atom in our tests against measurement. So it makes the real CuCl, CuBr and CuI unstable, and halides with less Cu too stable.", "r²SCAN+U+rVV10 can choose the wrong magnetic order, or give one to a crystal that really has none."], "caution": "Some of these results are doubtful; see the notes after them.", "values": {"sites": {"Cs": {"Vzz_1e21_V_per_m2": 5.22, "asymmetry": 0.22, "isotope": "133Cs", "quadrupole_coupling_size_MHz": 0.433, "highest_NQR_line_MHz": 0.092}, "Cu": {"Vzz_1e21_V_per_m2": -15.1, "asymmetry": 0.01, "Vzz_axis": "at 63° to its shortest bond (to Cl)", "isotope": "63Cu", "quadrupole_coupling_size_MHz": 80.5, "highest_NQR_line_MHz": 40.2}, "Mn": {"Vzz_1e21_V_per_m2": 4.07, "asymmetry": 0.92, "isotope": "55Mn", "quadrupole_coupling_size_MHz": 32.5, "highest_NQR_line_MHz": 8.69}, "Cl1": {"Vzz_1e21_V_per_m2": 11.9, "asymmetry": 0.15, "isotope": "35Cl", "quadrupole_coupling_size_MHz": 23.5, "highest_NQR_line_MHz": 11.8}, "Cl2": {"Vzz_1e21_V_per_m2": 14.1, "asymmetry": 0.29, "isotope": "35Cl", "quadrupole_coupling_size_MHz": 27.8, "highest_NQR_line_MHz": 14.1}, "Cl3": {"Vzz_1e21_V_per_m2": 15.5, "asymmetry": 0.3, "isotope": "35Cl", "quadrupole_coupling_size_MHz": 30.6, "highest_NQR_line_MHz": 15.5}}}, "structure": {"cell": {"a": 8.044, "b": 12.191, "c": 9.211, "beta": 108.8}, "sites": [["Cs", "4e", 0, 0.3382, 0.25], ["Cu", "4e", 0, 0.682, 0.25], ["Mn", "4a", 0, 0, 0], ["Cl", "4e", 0, 0.0617, 0.25], ["Cl", "8f", 0.0689, 0.1978, 0.5904], ["Cl", "8f", 0.1708, 0.431, 0.9336]], "relaxed_in": "r²SCAN+U+rVV10 (U = 1.7 eV on Mn)", "starting_structure": "a calculated one from the Alexandria database"}, "ground_state": {"method": "r²SCAN+U+rVV10", "program": "dft", "energy_above_hull_meV_per_atom": 92, "magnetic_order": "ferrimagnetic"}, "notes_on_the_results": {"notes": ["By Löwdin's projections, Cu's d orbitals hold 9.44 electrons, and dxy + dx²−y² − (dxz + dyz)/2 − dz² is −0.50, with z along the axis of Vzz. These counts move charge from anions to cations, so they compare only between sites with like neighbours, and to about 0.03 electron. A positive imbalance makes Vzz more positive, but uneven p orbitals, which aren't counted, often outweigh it.", "Where the asymmetry is near 1, Vzz's sign and axis say little.", "The remaining notes are on the crystal's structure and ground state.", "The electrons with a U may settle in several states, and this is the lowest that a search found in this cell.", "The crystal has moments on Cu, which has no U, and in our tests on such compounds so narrow a gap in r²SCAN+U+rVV10 was typically a seventh of HSE06's."]}, "run_times": {"this_property": ["r²SCAN+U+rVV10 single point with electric field gradients (16 atoms, 100 k-points, spin-polarised): 49 s on 16 vCPUs (Intel Xeon).", "r²SCAN+U+rVV10 single point (16 atoms, 100 k-points, spin-polarised): 76 s on 16 vCPUs (Intel Xeon).", "Together these used 33 vCPU-minutes."]}}